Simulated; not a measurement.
{"formula": "Ni6Sn2B", "space_group": "Fm-3m", "property": "Bader charges", "method": {"name": "r²SCAN, with Bader's analysis of the density", "program": "our DFT code", "known_error": "In our tests on over 100 crystals, our DFT code's and VASP's mean charges of an element differed by 0.01 e in the median, and by about 0.3 e at most, in perchlorates, where our DFT code's match a calculation with all the electrons."}, "notes": ["A Bader charge is not an oxidation state: in a salt it's usually smaller, and in an alloy it also counts how the atoms share the space.", "Our own script averages the atoms' charges, and gives any maximum of the density on a bond between two like atoms of a non-metal or metalloid to those atoms.", "Electrons between the atoms, as in an electride, count as an atom's unless the density has a maximum there.", "The values leave out spin–orbit coupling."], "caution": "The crystal's structure or ground state is in some doubt; see the notes after the results.", "values": {"mean_charges_e": {"Ni": -0.15, "Sn": 0.55, "B": -0.21}, "mean_basin_volumes_Å3": {"Ni": 11.5, "Sn": 15.8, "B": 6.8}}, "structure": {"cell": {"a": 7.55}, "sites": [["Ni", "24e", 0.2569, 0, 0], ["Sn", "8c", 0.25, 0.25, 0.25], ["B", "4a", 0, 0, 0]], "relaxed_in": "r²SCAN", "starting_structure": "a calculated one from the Alexandria database"}, "ground_state": {"method": "r²SCAN", "program": "our DFT code", "energy_above_hull_meV_per_atom": 50, "magnetic_order": "none"}, "notes_on_the_results": {"notes": ["The remaining notes are on the crystal's structure and ground state.", "Learned potentials relaxed some other structures of this formula and put them higher, and DFT didn't calculate them, so one may still be lower."]}, "run_times": {"this_property": ["Our DFT code, r²SCAN single point with Bader charges (9 atoms, 9×9×9 k-mesh): 24 s on 4 vCPUs (AMD EPYC)."]}}